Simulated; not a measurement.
{"formula": "Sc3MgRu2", "space_group": "P4/mmm", "property": "vacancy", "of": {"defect": "Sc vacancy", "site": ["Sc", "2g", 0, 0, 0.2852], "ends_as": "Mg on Sc's site beside a vacancy of Mg", "charge": 0}, "method": {"name": "r²SCAN supercell, relaxed in a fixed cell", "program": "dft", "known_error": "In 25 pure metals the vacancy's energy was 0.3 eV from the measured one on average and up to 1.1 eV off; no alloy or metallic compound was checked, and of magnetic compounds only two oxides, whose O vacancies were 0.3 and 0.9 eV too high."}, "notes": ["It is in a supercell of 54 atoms that repeats every 9.7 Å.", "In the compound the chemical potential of Sc is at most its element's, and wherever it is lower, the vacancy costs less by as much.", "An element's sites are numbered in the order in which the structure lists them."], "structure": {"cell": {"a": 3.243, "c": 10.778}, "sites": [["Sc", "1a", 0, 0, 0], ["Sc", "2g", 0, 0, 0.2852], ["Mg", "1d", 0.5, 0.5, 0.5], ["Ru", "2h", 0.5, 0.5, 0.1528]], "relaxed_in": "r²SCAN", "starting_structure": "a calculated one from the Materials Project"}, "values": {"formation_energy_with_its_atom_put_in_its_element_eV": 1.97, "the_same_with_no_atom_moved_eV": 3.6, "element_as": "hcp Sc (space group P6_3/mmc, ferromagnetic in r²SCAN, unlike the real metal; the moments lower that metal by about 40 meV per Sc atom)", "change_of_net_moment_muB": 0.0}, "ground_state": {"method": "r²SCAN", "program": "dft", "energy_above_hull_meV_per_atom": 0, "magnetic_order": "none"}, "notes_on_the_results": {"notes": ["Of the sites that DFT relaxed, the cheapest is Sc2.", "Relaxing moves the nearest atoms: 4 Ru by 0.01 Å outwards on average; 1 Sc by 0.11 Å inwards. One Mg atom moves into the empty site and leaves its own, so the defect is an antisite beside a vacancy of Mg. The distances that shorten by 0.4 Å or more, to under 3.6 Å, are 2 Mg–Ru from 4.95 to 2.75 Å, 1 Mg–Ru from 5.92 to 2.77 Å, 1 Mg–Ru from 3.74 to 2.79 Å, 1 Mg–Sc from 5.86 to 3.06 Å, 2 Mg–Sc from 5.63 to 3.21 Å and 1 Mg–Mg from 4.59 to 3.17 Å.", "A learned potential (PET-OMat) gave DFT its first guess, and found no other low minimum by pushing the atoms around this vacancy. The potential also relaxed nearby atoms of other elements into the empty site. Only its lowest result was a further starting structure for DFT, with one Mg moved in from 3.3 Å away. That led to the lowest form. A form with the site still empty could persist behind a barrier, which wasn't calculated. Such a starting structure might lower another site too. Such a search can miss a still lower form. Also relaxed: Sc2 from its first guess, 1.44 eV higher (its largest move is Sc's 0.19 Å). A further site was relaxed only with that potential, which can't rule out Sc1."]}, "run_times": {"this_property": ["The learned potential PET-OMat, relaxations of a supercell with a vacancy (53 atoms, 2 defect positions): 27 s on 16 vCPUs (AMD EPYC).", "r²SCAN relaxation in a fixed cell (53 atoms, 3×3×3 k-mesh, 4 steps): 63 s on 16 vCPUs (Intel Xeon).", "r²SCAN single point, 3 runs (53 atoms): from 32 s (3×3×3 k-mesh, spin-polarised) to 2.2 min (150 k-points) on 16 vCPUs, summing to 3.7 min.", "r²SCAN single point, 3 runs: from 7 s (6 atoms, 243 k-points) to 69 s (53 atoms, 3×3×3 k-mesh) on 4 vCPUs, summing to 86 s.", "r²SCAN single point, 3 runs (53 atoms): from 3.7 min (150 k-points) to 14 min (3×3×3 k-mesh, spin-polarised) on 16 vCPUs (Intel Xeon), summing to 24 min.", "r²SCAN relaxation in a fixed cell, 2 runs (3×3×3 k-mesh, 4 steps): 65 s (54 atoms) and 98 s (53 atoms) on 16 vCPUs (Intel Xeon).", "Together these used 8.6 vCPU-hours.", "Its runs, timed or not, include those on the perfect crystal, but not any shared ones behind its element's energy.", "Besides those, the learned potential PET-OMat, relaxations with an atom of another element moved into the empty site: 8 min on 16 vCPUs (AMD EPYC), for 64 vacancies at once."]}}